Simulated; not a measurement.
{"formula": "CrMnP2", "space_group": "Pmn2_1", "property": "magnetic moments under pressure", "method": {"name": "r²SCAN, from cells of slightly less and more volume with the shape and atoms relaxed, at 0 K", "program": "dft", "known_error": "In our tests of r²SCAN on three strongly magnetic metals, the net moment's fall with pressure was within 12% of the measured one in two of them, but three times too small in YFe₂, and in 29 crystals whose d ln m/d ln V was 1 or more, another meta-GGA found no magnetic order in half, and typically differed by a factor of two in the rest."}, "notes": ["r²SCAN can give V, Cr or Mn moments that are too large, or that the real metal lacks, and may then make it far too soft. In one test, on ten metals in which a third or more of the atoms were of those elements and had at least 1 μB, three bulk moduli were 24 to 43% below the measured ones, and the rest within 18%.", "The remaining notes are on the crystal's structure and ground state.", "r²SCAN puts the magnetic metals Cr, Fe and Co too low in energy beside many of their compounds, so one that has been made can seem unstable, most of all where that element is among its competing phases.", "r²SCAN can give a metal moments that are too large, or that the real one lacks, and can choose the wrong order."], "caution": "The crystal's structure or ground state is in some doubt; see the notes after the results.", "structure": {"cell": {"a": 3.459, "b": 5.387, "c": 5.982}, "sites": [["Cr", "2a", 0, 0.238, 0], ["Mn", "2a", 0, 0.7367, 0.0882], ["P", "2a", 0, 0.0426, 0.3715], ["P", "2a", 0, 0.5531, 0.7183]], "relaxed_in": "r²SCAN", "starting_structure": "a calculated one from the Open Quantum Materials Database"}, "values": {"log_moment_slope_with_log_volume": 1.34, "hydrostatic_bulk_modulus_GPa": 70.5}, "ground_state": {"method": "r²SCAN", "program": "dft", "energy_above_hull_meV_per_atom": 13, "magnetic_order": "ferrimagnetic"}, "notes_on_the_results": {"notes": ["With 2% less and more volume (steps of 0.02 in ln V), and the shape and atoms relaxed, in the same magnetic order, the pressure changes by +1.48 and −1.34 GPa, which is a bulk modulus of 70.5 GPa. Each 1% of volume changes a by 0.42%, b by 0.35% and c by 0.23%.", "The integral of the spin density's size, which is 1.53 μB per atom, changes by −2.75% when squeezed and by +2.60% when stretched, so d ln m/d ln V is 1.34. The net moment changes by −0.003 and +0.003 μB per formula unit.", "The remaining notes are on the crystal's structure and ground state.", "Another structure of this formula, one from the Materials Project in space group Pmc2_1, lies 7 meV per atom below the crystal."]}, "run_times": {"this_property": ["r²SCAN relaxation in a fixed cell, 8 runs (8 atoms, 770 k-points, spin-polarised): from 19 s (2 steps) to 63 s (4 steps) on 16 vCPUs (Intel Xeon), summing to 5.0 min."]}}